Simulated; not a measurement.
{"property": "formation energy and charge levels of a defect in a 2D semiconductor or insulator", "host": "monolayer WSSe (Janus 2H)", "formula": "WSSe", "defect": "Sn on a site of S", "symbol": "Sn_S", "series": ["Atoms on a site of S, in monolayer WSSe, with what is put in changing", "Monolayers with Sn on the site of an anion, with the host changing"], "method": "Plane-wave PAW DFT in our DFT code, on a free-standing monolayer that repeats only in its plane, with no symmetry and no vibrations. r²SCAN+rVV10 made 68 rough relaxations in a cell of 48 sites at one k-point, from different sites, remade bonds, random moves and net spins, and from the lowest neutral shapes among 120 relaxations in a learned potential. The search had no starts from the learned potential PET-MAD. In 3,051 other cases its starts gave a neutral form over 0.1 eV (4% of a typical gap) below the other first starts' in 1.0%, and such a form of another defect in 2.4%. That test covered only neutral states. r²SCAN+rVV10 relaxed the lowest few at each charge in the main cell of 108 sites at Γ, and HSE06, which has no dispersion here, relaxed the lowest few of those, and each charge's shape at the next. r²SCAN+rVV10 also tried HSE06's lowest. rev-vdW-DF2 relaxed only r²SCAN+rVV10's lowest, or failing that HSE06's. Each of these three functionals has its own lattice, which is held. Forces were brought under 0.025 eV/Å. The charges from −2 to +2 were tried. The screened hybrid is a single point on HSE06's structure. It is r²SCAN with a share of exact exchange that follows the sheet's calculated screening, from 7% at short range to 100% at long range. Spin–orbit coupling is only in the values that name it, which are single points with any moment along the normal. Each listed charge's lowest state in the main cell was tested by our DFT code's search for lower electronic states. A charged cell is corrected to a lone defect by our own form of the dielectric-slab correction (after Komsa and others, Phys. Rev. X 4, 031044), with r²SCAN+rVV10's static polarisabilities and the far atoms' potentials.", "lab_check_and_known_error": "This kind missed its lab check for levels, sites and ionisation energies, and passed it for the type of doping. The levels were measured by tunnelling in Mo and W dichalcogenides on substrates, while these sheets are free, and are themselves uncertain by 0.1 to 0.35 eV. With spin–orbit shifts added, HSE06's one-electron levels missed 21 measured depths by 0.30 eV on average (14% of the gap, against a mark of 10%), mostly by being shallower, and ordered 87% of clearly different pairs rightly. Its charge transition levels missed 12 by 0.29 eV (15%), the screened hybrid's by 0.27 (14%), and both ordered only 55% rightly. HSE06 had the measured type of doping in 24 of 26 cases, and the site, shape or spin in 10 of 14, some of them measured on thicker crystals, and two hosts' ionisation energies missed by 3% on average. Before doubtful measurements were set aside those were 25 of 29, 10 of 15 and, for three hosts, 6%. No formation energy was checked against a measurement. In r²SCAN+rVV10, and mostly in Mo and W dichalcogenides, a cell about twice as large moved formation energies and levels by 0.02 eV on average (under 1% of the mean energy or gap), though a shallow carrier's can move by 0.2. In that functional VASP repeated 49 formation energies to 0.02 eV on average (0.7% of their mean size), and 99 levels to under 0.01 eV (0.3% of the gap). In 59 cases from across this kind, a search with three times the starts found an HSE06 state that was over 0.1 eV lower (4% of a typical gap) at 10 of 195 charges, by up to 0.85 eV, though at none in a Mo or W dichalcogenide.", "definitions": "A defect counts as named while its guests stay near their sites and no other atom leaves its own by most of a bond. Other defects of the same atoms, such as swaps, weren't searched in full. Charge transition levels are thermodynamic, between the lowest shapes and spins found at each charge, and include the weakly screened energy of charging a sheet in vacuum. Of the band gaps, only the screened hybrid's and G₀W₀'s have that energy too, so a level just beyond another method's edge (a negative depth) can be inside a free sheet's gap. The screened hybrid's depths can be a few tenths of an eV too large, as its gap is mostly wider than G₀W₀'s and lacks spin–orbit coupling. A substrate or a dielectric would narrow the gap, and make donors and acceptors shallower. A carrier spreads over the cell if its mean weight on the outer half of the atoms is over 60% of that on all. A charge that is only such a carrier isn't counted, and a method that doesn't hold a charge has no value for its levels. A defect that is positive at mid-gap acts as a donor, and one that is negative as an acceptor, while a neutral one may still be a deep trap. There two charges are given where a level lies within 0.1 eV, and a neutral defect's spread carrier counts as given up. The screening length is 2π times the in-plane polarisability. One-electron levels are Kohn–Sham eigenvalues above that method's valence band, aligned by the far atoms with no charge correction. They're among the ten bands on either side of the last filled one, less those that spread over the cell. Without spin or spin–orbit coupling each holds two electrons. HSE06's solid reservoirs have r²SCAN+rVV10's cells, which are scaled to its own minimum unless they hold layers, chains or molecules. In a limit that is rich in one of the host's elements, the monolayer sets the other's, and no further compound is considered. A method in which the monolayer is unstable against its elements has no such limits. Heights count from the bent sheet, and nearest atoms are in Å from the defect's middle, with z along the normal. Moments are Hirshfeld's. A small v is a vacancy.", "notes": ["In HSE06 the level to the charge +2 lies well inside the valence band, and isn't listed.", "In the screened hybrid the charge -2 is stable over less than 0.15 eV, which is within the method's error."], "host_values": {"vacuum": "Energies count from the mean of the two faces' vacuum levels. In HSE06 that of the S face, at positive z, lies 0.74 eV above the Se face's.", "lattice_constants_Å": {"HSE06": [3.222], "r²SCAN+rVV10": [3.234], "rev-vdW-DF2": [3.238]}, "bonds_in_HSE06_Å": {"W–S": [2.41], "W–Se": [2.52]}, "band_gap_eV": {"HSE06": 2.24, "screened hybrid": 2.76, "r²SCAN+rVV10": 1.85, "rev-vdW-DF2": 1.74, "r²SCAN+rVV10 with spin–orbit coupling": 1.58, "G₀W₀ from r²SCAN, on HSE06's structure": 2.54}, "valence_band_from_the_vacuum_eV": {"HSE06": -5.82, "screened hybrid": -6.12, "r²SCAN+rVV10": -5.67, "rev-vdW-DF2": -5.64, "r²SCAN+rVV10 with spin–orbit coupling": -5.43}, "static_screening_length_in_r²SCAN+rVV10_Å": 41.2, "formation_energy_eV_per_formula_unit": {"HSE06": -2.31, "r²SCAN+rVV10": -2.05, "rev-vdW-DF2": -1.95}}, "formation_energy_when_neutral_eV": {"from α-Sn and α-S": {"HSE06": 3.54, "r²SCAN+rVV10": 3.53, "rev-vdW-DF2": 3.28}}, "charge_with_the_Fermi_level_at_mid_gap": {"HSE06": "0", "screened hybrid": "0", "r²SCAN+rVV10": "0", "rev-vdW-DF2": "0"}, "charges_stable_within_the_gap": {"HSE06": [1, 0, -1], "screened hybrid": [1, 0, -1, -2]}, "charge_transition_levels": [{"transition": "(+1/0)", "from_the_vacuum_eV": {"HSE06": -5.49, "screened hybrid": -5.53, "r²SCAN+rVV10": -5.52, "rev-vdW-DF2": -5.47, "r²SCAN+rVV10 with spin–orbit coupling": -5.49}, "above_the_valence_band_eV": {"HSE06": 0.32, "screened hybrid": 0.59, "r²SCAN+rVV10": 0.15, "rev-vdW-DF2": 0.17, "r²SCAN+rVV10 with spin–orbit coupling": -0.07}, "below_the_conduction_band_eV": {"HSE06": 1.92, "screened hybrid": 2.17, "r²SCAN+rVV10": 1.7, "rev-vdW-DF2": 1.58, "r²SCAN+rVV10 with spin–orbit coupling": 1.65}}, {"transition": "(0/-1)", "from_the_vacuum_eV": {"HSE06": -4.32, "screened hybrid": -4.34, "r²SCAN+rVV10": -4.37, "rev-vdW-DF2": -4.44, "r²SCAN+rVV10 with spin–orbit coupling": -4.36}, "above_the_valence_band_eV": {"HSE06": 1.5, "screened hybrid": 1.78, "r²SCAN+rVV10": 1.3, "rev-vdW-DF2": 1.2, "r²SCAN+rVV10 with spin–orbit coupling": 1.06}, "below_the_conduction_band_eV": {"HSE06": 0.74, "screened hybrid": 0.99, "r²SCAN+rVV10": 0.55, "rev-vdW-DF2": 0.55, "r²SCAN+rVV10 with spin–orbit coupling": 0.52}}, {"transition": "(-1/-2)", "from_the_vacuum_eV": {"HSE06": -3.34, "screened hybrid": -3.36, "r²SCAN+rVV10": -3.39, "rev-vdW-DF2": -3.46, "r²SCAN+rVV10 with spin–orbit coupling": -3.39}, "above_the_valence_band_eV": {"HSE06": 2.48, "screened hybrid": 2.76, "r²SCAN+rVV10": 2.28, "rev-vdW-DF2": 2.18, "r²SCAN+rVV10 with spin–orbit coupling": 2.04}, "below_the_conduction_band_eV": {"HSE06": -0.24, "screened hybrid": 0.01, "r²SCAN+rVV10": -0.42, "rev-vdW-DF2": -0.44, "r²SCAN+rVV10 with spin–orbit coupling": -0.46}}], "agreement_of_the_methods": "HSE06, r²SCAN+rVV10 and rev-vdW-DF2 agree on the sign of the formation energy from the elements, and span 0.26 eV, or 7% of the largest. HSE06, screened hybrid, r²SCAN+rVV10 and rev-vdW-DF2 agree on its charge at mid-gap. From the vacuum, the 4 functionals' (+1/0) levels span 0.06 eV, or 3% of HSE06's gap. From the vacuum, the 4 functionals' (0/-1) levels span 0.12 eV, or 5% of HSE06's gap. From the vacuum, the 4 functionals' (-1/-2) levels span 0.12 eV, or 5% of HSE06's gap.", "states": [{"charge": 1, "method": "HSE06", "net_spin_μB": 1, "structure": "One Sn lies 0.90 Å outwards and 0.15 Å sideways from a site of S, with 3 W at 3.04 (×2) and 3.14 Å.", "largest_moments_μB": ["W 0.31", "W 0.27", "Sn 0.18", "W -0.06"], "Bader_charges_e": ["Sn +0.65"], "one_electron_levels_in_the_gap_eV": {"HSE06": ["0.24: up, filled, 54% on W, 16% on S, 15% on Se, 14% on Sn", "1.00: up, empty, 52% on W, 18% on Sn, 16% on S, 14% on Se", "1.09 (×2): down, empty, 52% on W, 19% on Sn, 16% on S, 14% on Se"], "r²SCAN+rVV10 with spin–orbit coupling": ["0.05: filled", "0.43: empty", "0.49: empty", "0.52: empty"]}, "charge_correction_eV": 0.81, "nearest_atoms": ["Sn 0.00 0.00 2.46", "W 0.02 -1.93 -0.01", "W 1.62 0.72 -0.01", "W -1.61 0.73 -0.01", "S -1.57 -2.85 1.56", "S 1.59 2.55 1.57", "S 1.60 -2.86 1.56", "S -1.58 2.57 1.57", "S 3.21 -0.16 1.57", "S -3.19 -0.16 1.57", "Se 0.01 -0.14 -1.72"]}, {"charge": 0, "method": "HSE06", "net_spin_μB": 2, "structure": "One Sn lies 0.79 Å outwards from a site of S, with 3 W at 2.98 Å.", "largest_moments_μB": ["W 0.37", "W 0.37", "W 0.37", "Sn 0.35"], "Bader_charges_e": ["Sn +0.49"], "one_electron_levels_in_the_gap_eV": {"HSE06": ["0.38 (×2): up, filled, 54% on W, 16% on S, 15% on Se, 15% on Sn", "1.39 (×2): down, empty, 52% on W, 19% on Sn, 15% on S, 13% on Se"], "r²SCAN+rVV10 with spin–orbit coupling": ["0.17: filled", "0.22: filled", "0.76: empty", "0.79: empty"]}, "nearest_atoms": ["Sn 0.00 0.00 2.37", "W 1.60 0.92 0.03", "W 0.00 -1.85 0.03", "W -1.60 0.92 0.03", "S 3.19 0.00 1.59", "S 1.59 2.76 1.59", "S -3.19 0.00 1.59", "S -1.60 -2.76 1.59", "S -1.59 2.76 1.59", "S 1.60 -2.76 1.59", "Se 0.00 0.00 -1.65"], "next_states_found": [{"higher_by_eV": {"HSE06": 0.11}, "net_spin_μB": 0, "structure": "One Sn lies 0.79 Å outwards and 0.05 Å sideways from a site of S, with 3 W at 2.94 and 3.00 (×2) Å. Its moments are opposed (a broken-symmetry state), so this isn't a true gap between multiplets."}]}, {"charge": -1, "method": "HSE06", "net_spin_μB": 1, "structure": "One Sn lies 0.69 Å outwards and 0.06 Å sideways from a site of S, with 3 W at 2.88 and 2.92 (×2) Å.", "largest_moments_μB": ["W 0.30", "W 0.29", "Sn 0.17", "W -0.05"], "Bader_charges_e": ["Sn +0.36"], "one_electron_levels_in_the_gap_eV": {"HSE06": ["0.70: up, filled, 54% on W, 16% on Sn, 15% on S, 15% on Se", "0.74: up, filled, 54% on W, 17% on Sn, 15% on S, 14% on Se", "0.15: down, filled, 46% on Sn, 37% on W, 10% on S, 6% on Se", "0.86: down, filled, 54% on W, 18% on Sn, 15% on S, 14% on Se", "1.63: down, empty, 53% on W, 19% on Sn, 15% on S, 13% on Se"], "r²SCAN+rVV10 with spin–orbit coupling": ["0.48: filled", "0.55: filled", "0.62: filled", "1.00: empty"]}, "charge_correction_eV": 0.77, "nearest_atoms": ["Sn 0.00 0.00 2.29", "W 1.58 1.03 0.06", "W -1.57 1.03 0.06", "W 0.00 -1.83 0.06", "S 3.17 0.06 1.59", "S -3.17 0.06 1.59", "Se 0.00 0.05 -1.60", "S 1.59 2.86 1.60", "S -1.59 2.87 1.60", "S -1.60 -2.74 1.60", "S 1.61 -2.74 1.60"]}, {"charge": -2, "method": "HSE06", "net_spin_μB": 0, "structure": "One Sn lies 0.61 Å outwards from a site of S, with 3 W at 2.85 Å.", "Bader_charges_e": ["Sn +0.23"], "one_electron_levels_in_the_gap_eV": {"HSE06": ["0.58: filled, 51% on Sn, 33% on W, 10% on S, 6% on Se", "1.08 (×2): filled, 55% on W, 17% on Sn, 15% on S, 14% on Se"], "r²SCAN+rVV10 with spin–orbit coupling": ["0.32 (×2): filled", "0.83 (×2): filled", "0.86 (×2): filled"]}, "charge_correction_eV": 3.14, "nearest_atoms": ["Sn 0.00 0.00 2.23", "W -1.63 0.94 0.09", "W 0.00 -1.89 0.09", "W 1.63 0.94 0.09", "Se 0.00 0.00 -1.55", "S -3.23 0.00 1.62", "S 1.61 -2.79 1.62", "S 1.61 2.79 1.62", "S -1.62 -2.79 1.62", "S -1.61 2.80 1.62", "S 3.23 0.00 1.62"]}], "lowest_neutral_shapes_of_the_search": [{"method": "r²SCAN+rVV10, roughly, in the small cell", "above_the_lowest_eV": 0.0, "net_spin_μB": 2, "structure": "One Sn lies 0.78 Å outwards from a site of S, with 3 W at 2.97 Å."}, {"method": "r²SCAN+rVV10, roughly, in the small cell", "above_the_lowest_eV": 1.19, "net_spin_μB": 0, "structure": "One Sn lies 0.21 Å outwards from a site of S, with 3 W at 2.65 Å."}], "run_times": ["r²SCAN+rVV10 single point in our DFT code (48 atoms): 16 s on 4 vCPUs (AMD EPYC).", "r²SCAN+rVV10 rough relaxations of the search, up to eight in turn, in our DFT code, 16 runs (48 atoms): 72 to 1,364 s each on 4 vCPUs (AMD EPYC 9755).", "relaxations with a learned potential, and not DFT (48 atoms): 4 s on one shared H100.", "r²SCAN+rVV10 single point in our DFT code, 7 runs (108 atoms): 33 to 173 s each on 16 vCPUs (AMD EPYC, AMD EPYC 9755).", "r²SCAN+rVV10 relaxation in our DFT code, 9 runs (108 atoms): 105 to 442 s each on 16 vCPUs (AMD EPYC 9755, Intel Xeon 6975P-C).", "HSE06 single point in our DFT code (108 atoms): 14 s on one H200.", "HSE06 relaxation in our DFT code, 12 runs (108 atoms): 12 to 26 s each on one H100.", "HSE06 search for a lower electronic state in our DFT code, 6 runs (108 atoms): 39 to 48 s each on one H100.", "r²SCAN+rVV10 search for a lower electronic state in our DFT code, 7 runs (108 atoms): 432 to 1,790 s each on 16 vCPUs (AMD EPYC 9755).", "screened hybrid single point in our DFT code (108 atoms): 34 s on one H200.", "screened hybrid single point with a search for a lower electronic state in our DFT code, 5 runs (108 atoms): 39 to 99 s each on one H100.", "rev-vdW-DF2 single point in our DFT code (108 atoms): 26 s on 16 vCPUs (AMD EPYC).", "rev-vdW-DF2 relaxation with a search for a lower electronic state in our DFT code, 5 runs (108 atoms): 95 to 313 s each on 16 vCPUs (AMD EPYC 9755).", "r²SCAN+rVV10 spin–orbit single point in our DFT code (108 atoms): 15 s on one H200.", "r²SCAN+rVV10 spin–orbit single point with a search for a lower electronic state in our DFT code, 5 runs (108 atoms): 17 to 37 s each on one H100."]}